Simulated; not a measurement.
{"material": "amorphous SiO₂/largely crystalline HfO₂ with an oxide layer of Gd", "family": "dipole layers between amorphous silica and largely crystalline hafnia", "design": {"dopant": "Gd", "codopant": null, "share": 50}, "added_cations_1e14_per_cm2": {"Gd": 7.26}, "method": "Learned potentials made this structure. NEP89 quenched the two films, and PET-MAD relaxed them, and then, with every mass set to 25 u, melted the middle of the stack at 5000 K, held it at 3200 K for 4.5 ps, cooled it to 1400 K in 9 ps and then to 100 K, and relaxed it. r²SCAN in VASP at 420 eV (PAW, Γ point, dipole correction) then relaxed it for up to 12 steps, towards 0.12 eV/Å. Atoms tagged 0 stayed where the potentials put them, and those tagged 2 moved as one body. A threshold shift is the vacuum step of a blank, which is the same stack with a layer of HfO₂, less this stack's. The learned potential is poor for open 4f shells, so it melted Y in place of Gd, and only the DFT relaxation tells the two apart. There Gd is trivalent, with its 4f electrons held in the core, so their levels are left out of the gap. Our DFT code has no PAW file of Eu, Gd or Yb with 4f in the core, so VASP calculated these cells. The undoped ones are our DFT code's.", "check_against_measurements": "This method missed its check: for six elements, differences between mean shifts were 0.32 V off, where 0.25 was allowed and predicting no change gives 0.44. That supports a large change's direction, and not its size. The other quantities are unchecked. Measured with Gd alone, in other stacks: about −0.35 V from a cap of unknown dose, though +0.11 V without the gate's silicon overlayer (Caraveo-Frescas et al., Applied Physics Letters, 2012).", "limits": "There is no silicon channel, gate metal or fixed charge, and the layer was put at the interface by hand. The potentials have no explicit long-range electrostatics. PET-MAD's energies favour large dipoles more than r²SCAN's do, so it probably exaggerates differences between layers. The slab's free faces can set its gap. The melt's height is fixed by an assumed volume for each oxide, which the added thickness mostly repeats.", "note": "This is one small glass. Its step scatters from glass to glass by 0.6 to 1.2 V, depending on the layer, so only the mean of many is a prediction. A state's shares are of its weight inside VASP's PAW spheres, and another division would give other shares.", "zero_of_the_shifts": "The blank only adds HfO₂ to HfO₂, which should shift nothing, yet its vacuum step lies 0.26 ± 0.05 V from that of the stack with no layer, for an unknown cause. So the zero of these shifts is unsure by about that much, and those from the blank were mostly more negative than the measured ones.", "threshold_shift_of_all_cells_V": {"mean": -0.396, "standard_error": 0.07, "cells": 127, "mean_from_the_stack_with_no_layer": -0.132}, "r2SCAN": {"vacuum_step_hafnia_less_silica_eV": -0.182, "slab_gap_eV": 4.012, "highest_filled_state_shares": {"Si": 0.0, "O": 0.89, "Hf": 0.07, "Gd": 0.04}, "lowest_empty_state_shares": {"Si": 0.01, "O": 0.17, "Hf": 0.77, "Gd": 0.05}, "threshold_shift_V": -1.358, "largest_force_left_eV_per_angstrom": 0.165, "dopants": {"Gd": {"effective_coordination_number": 5.17, "oxygen_bond_angstrom": 2.275, "share_of_its_oxygens_on_Si": 0.25, "share_of_its_oxygens_on_Hf": 0.75}}, "Si_O_Si_bridges": 45, "oxygens_on_one_Si": 6, "O_O_bonds": 0}, "structure_from_the_learned_potentials": {"cell_angstrom": [10.5, 10.5, 30.0], "elements": "Si O Si O O O O Si Si Si O Si Si O O O O O Si O O O Si Si O O Si O O Si Si O Si O O O O O Si O O Si O O O O O Si Si O O O O Si Si O O O O O O Si Si O O O O Si O Si O O O Hf Hf O Hf Hf O Hf Hf O O O O O O O O O Hf Hf Hf O O O O O O O Hf Hf Hf Hf O O O O Hf O O O Hf O O Hf O O O O O Hf O O O O O Hf O O O O Hf O Hf Hf Hf Hf O O O O O Hf Gd Gd O O Gd O Gd O O O O Gd O Gd O Gd O O Gd O", "tags": "11111001000011011001110101010110000100111000010100101100000111001011101122211121121121111122211112121112121211111212221211212212111211111211122111111111111111111111", "positions_angstrom": [[6.38, 6.913, 9.868], [1.83, 7.785, 12.751], [3.728, 4.245, 13.866], [2.557, 5.405, 13.433], [7.29, 0.303, 10.185], [4.228, 0.771, 6.27], [3.615, 0.023, 8.625], [0.2, 5.205, 9.972], [8.544, 1.323, 6.386], [1.654, 8.799, 6.891], [7.317, 7.693, 6.368], [6.32, 3.353, 6.422], [6.209, 5.14, 12.598], [7.069, 3.15, 10.213], [10.498, 6.438, 8.812], [6.393, 5.992, 11.208], [6.264, 6.099, 13.873], [3.289, 8.769, 6.721], [4.272, 9.977, 7.24], [6.899, 8.324, 10.397], [0.922, 1.878, 12.156], [0.221, 1.397, 17.589], [1.027, 1.058, 6.102], [5.673, 3.028, 9.431], [3.034, 5.487, 8.287], [4.672, 1.968, 10.108], [7.544, 6.204, 7.01], [3.524, 1.175, 12.4], [8.376, 9.32, 8.251], [3.858, 0.79, 10.866], [8.239, 3.555, 11.221], [3.107, 3.1, 7.397], [0.102, 6.146, 7.232], [7.594, 2.522, 5.838], [7.888, 10.376, 5.97], [9.299, 4.495, 10.418], [9.104, 5.886, 6.703], [1.35, 9.315, 8.432], [2.179, 1.616, 13.191], [9.894, 0.443, 10.117], [4.825, 4.259, 12.638], [2.081, 4.222, 7.932], [1.308, 1.248, 7.707], [0.946, 4.78, 6.924], [2.177, 1.953, 5.324], [3.267, 6.084, 10.972], [8.712, 1.345, 8.031], [6.467, 9.717, 11.111], [7.343, 9.203, 6.971], [6.665, 4.953, 6.43], [8.898, 2.204, 11.837], [1.139, 9.95, 5.844], [4.876, 10.02, 10.973], [3.972, 5.75, 9.556], [8.544, 0.18, 9.155], [5.803, 9.532, 7.362], [6.145, 2.661, 7.901], [0.892, 7.412, 6.582], [7.179, 6.339, 8.589], [7.555, 4.203, 12.548], [1.202, 4.046, 9.333], [10.08, 1.08, 11.642], [2.012, 0.276, 8.819], [4.918, 3.121, 5.586], [1.724, 0.564, 14.328], [10.025, 1.533, 5.742], [2.255, 0.66, 10.361], [2.151, 6.375, 12.099], [4.914, 4.44, 9.571], [3.613, 2.255, 6.096], [4.871, 7.062, 9.301], [6.94, 9.627, 12.653], [2.072, 9.784, 22.828], [9.078, 8.113, 23.958], [0.339, 5.676, 22.349], [9.375, 7.416, 18.233], [9.082, 2.727, 21.717], [9.386, 2.832, 16.994], [9.088, 4.686, 22.855], [3.617, 3.64, 18.916], [9.304, 8.094, 20.198], [7.329, 6.868, 24.086], [9.203, 1.772, 19.898], [7.216, 1.23, 21.492], [5.576, 1.72, 23.532], [0.15, 6.357, 20.352], [0.532, 9.111, 20.632], [0.073, 3.737, 15.759], [1.978, 7.38, 18.603], [0.777, 9.215, 16.244], [3.819, 0.385, 23.365], [7.32, 0.384, 23.376], [5.576, 8.121, 23.951], [2.207, 10.226, 18.879], [3.768, 3.874, 21.16], [7.75, 10.2, 17.311], [2.201, 2.108, 19.843], [3.831, 9.307, 24.668], [9.731, 7.07, 13.983], [9.079, 1.716, 23.548], [0.512, 0.657, 19.604], [2.408, 7.901, 16.76], [3.96, 0.663, 19.539], [3.839, 5.679, 22.348], [3.86, 6.572, 20.478], [2.078, 1.72, 23.53], [7.215, 6.284, 20.352], [2.067, 7.214, 22.151], [7.611, 0.528, 19.204], [3.887, 1.236, 21.561], [4.109, 9.195, 20.37], [9.499, 9.896, 18.929], [2.045, 2.811, 21.791], [5.589, 4.693, 22.845], [5.652, 10.498, 18.709], [0.318, 0.382, 23.375], [5.569, 7.213, 22.145], [3.828, 6.866, 24.088], [5.053, 4.654, 18.022], [0.324, 9.302, 24.676], [3.807, 6.88, 15.917], [9.321, 9.038, 17.006], [7.318, 9.306, 24.676], [3.725, 1.987, 17.648], [2.088, 4.69, 22.846], [0.329, 6.862, 24.095], [7.361, 3.776, 21.17], [7.344, 5.677, 22.348], [4.568, 4.306, 15.24], [7.426, 9.007, 20.186], [1.944, 4.554, 18.514], [5.578, 9.786, 22.816], [5.621, 6.092, 16.333], [0.454, 1.244, 21.587], [0.431, 5.755, 18.365], [2.383, 8.182, 20.351], [5.598, 2.759, 21.734], [2.075, 8.116, 23.956], [5.223, 2.411, 19.771], [8.864, 9.446, 15.013], [0.312, 3.756, 21.354], [9.082, 7.21, 22.15], [9.072, 9.78, 22.83], [5.697, 7.78, 20.055], [2.126, 0.773, 16.567], [6.019, 2.701, 16.354], [3.49, 9.592, 16.573], [0.906, 6.456, 16.428], [0.426, 9.064, 13.93], [8.171, 2.327, 15.481], [7.698, 7.772, 13.906], [5.956, 0.743, 15.298], [7.432, 2.356, 18.096], [6.765, 7.76, 15.823], [9.751, 10.444, 12.722], [0.473, 5.421, 14.638], [5.61, 7.379, 18.119], [7.831, 0.708, 14.157], [7.127, 4.758, 16.624], [5.696, 9.505, 16.687], [9.407, 4.423, 18.32], [2.683, 2.982, 13.947], [7.215, 4.538, 18.857], [0.787, 5.758, 11.394]]}, "structure_after_r2SCAN": {"cell_angstrom": [10.5, 10.5, 30.0], "elements": "Si O Si O O O O Si Si Si O Si Si O O O O O Si O O O Si Si O O Si O O Si Si O Si O O O O O Si O O Si O O O O O Si Si O O O O Si Si O O O O O O Si Si O O O O Si O Si O O O Hf Hf O Hf Hf O Hf Hf O O O O O O O O O Hf Hf Hf O O O O O O O Hf Hf Hf Hf O O O O Hf O O O Hf O O Hf O O O O O Hf O O O O O Hf O O O O Hf O Hf Hf Hf Hf O O O O O Hf Gd Gd O O Gd O Gd O O O O Gd O Gd O Gd O O Gd O", "tags": "11111001000011011001110101010110000100111000010100101100000111001011101122211121121121111122211112121112121211111212221211212212111211111211122111111111111111111111", "positions_angstrom": [[6.374, 6.965, 9.836], [1.837, 7.898, 12.622], [3.693, 4.352, 13.774], [2.588, 5.534, 13.337], [7.257, 0.347, 10.125], [4.228, 0.771, 6.27], [3.615, 0.023, 8.625], [0.207, 5.218, 9.97], [8.544, 1.323, 6.386], [1.654, 8.799, 6.891], [7.317, 7.693, 6.368], [6.32, 3.353, 6.422], [6.18, 5.202, 12.553], [7.057, 3.194, 10.208], [10.498, 6.438, 8.812], [6.365, 6.029, 11.151], [6.164, 6.201, 13.787], [3.289, 8.769, 6.721], [4.272, 9.977, 7.24], [6.885, 8.371, 10.387], [0.9, 1.99, 12.035], [0.067, 1.544, 17.426], [1.027, 1.058, 6.102], [5.673, 3.062, 9.417], [3.034, 5.487, 8.287], [4.655, 2.005, 10.059], [7.544, 6.204, 7.01], [3.523, 1.297, 12.343], [8.376, 9.32, 8.251], [3.851, 0.835, 10.837], [8.222, 3.61, 11.212], [3.107, 3.1, 7.397], [0.102, 6.146, 7.232], [7.594, 2.522, 5.838], [7.888, 10.376, 5.97], [9.304, 4.523, 10.418], [9.104, 5.886, 6.703], [1.35, 9.315, 8.432], [2.15, 1.736, 13.083], [9.889, 0.468, 10.087], [4.824, 4.28, 12.577], [2.081, 4.222, 7.932], [1.308, 1.248, 7.707], [0.946, 4.78, 6.924], [2.177, 1.953, 5.324], [3.294, 6.157, 10.908], [8.712, 1.345, 8.031], [6.44, 9.778, 11.071], [7.343, 9.203, 6.971], [6.665, 4.953, 6.43], [8.864, 2.247, 11.813], [1.139, 9.95, 5.844], [4.848, 10.056, 10.942], [3.999, 5.794, 9.512], [8.544, 0.18, 9.155], [5.803, 9.532, 7.362], [6.145, 2.661, 7.901], [0.892, 7.412, 6.582], [7.179, 6.339, 8.589], [7.545, 4.286, 12.525], [1.2, 4.049, 9.33], [10.065, 1.146, 11.594], [2.012, 0.276, 8.819], [4.918, 3.121, 5.586], [1.682, 0.677, 14.19], [10.025, 1.533, 5.742], [2.25, 0.675, 10.348], [2.173, 6.481, 12.015], [4.936, 4.484, 9.518], [3.613, 2.255, 6.096], [4.882, 7.113, 9.218], [6.914, 9.754, 12.598], [1.99, 10.141, 22.626], [8.996, 8.47, 23.756], [0.257, 6.033, 22.148], [9.324, 7.806, 18.069], [9.013, 3.096, 21.536], [9.298, 3.071, 16.901], [9.005, 5.044, 22.653], [3.501, 3.975, 18.759], [9.197, 8.44, 20.05], [7.246, 7.225, 23.884], [9.154, 2.163, 19.715], [7.135, 1.57, 21.288], [5.494, 2.078, 23.33], [0.023, 6.691, 20.168], [0.449, 9.443, 20.475], [0.055, 3.843, 15.636], [1.87, 7.713, 18.468], [0.762, 9.475, 16.144], [3.737, 0.742, 23.163], [7.238, 0.742, 23.175], [5.493, 8.478, 23.75], [2.128, 10.566, 18.778], [3.681, 4.234, 20.973], [7.695, 10.545, 17.163], [2.115, 2.467, 19.668], [3.748, 9.664, 24.466], [9.683, 7.169, 13.801], [8.996, 2.074, 23.346], [0.421, 0.966, 19.478], [2.357, 8.152, 16.634], [3.893, 1.013, 19.367], [3.756, 6.036, 22.146], [3.769, 6.938, 20.298], [1.995, 2.078, 23.328], [7.142, 6.637, 20.178], [1.985, 7.571, 21.949], [7.521, 0.87, 19.089], [3.807, 1.591, 21.372], [4.057, 9.548, 20.172], [9.358, 10.25, 18.893], [1.959, 3.174, 21.61], [5.507, 5.05, 22.643], [5.584, 10.898, 18.522], [0.235, 0.74, 23.173], [5.487, 7.57, 21.944], [3.746, 7.223, 23.887], [4.924, 5.007, 17.888], [0.242, 9.66, 24.475], [3.686, 7.105, 15.725], [9.338, 9.466, 16.941], [7.236, 9.663, 24.475], [3.649, 2.309, 17.502], [2.006, 5.048, 22.645], [0.247, 7.219, 23.893], [7.278, 4.118, 21.018], [7.261, 6.034, 22.146], [4.46, 4.47, 15.17], [7.303, 9.333, 20.009], [1.842, 4.913, 18.363], [5.495, 10.143, 22.614], [5.486, 6.304, 16.184], [0.369, 1.619, 21.413], [0.323, 6.1, 18.207], [2.312, 8.562, 20.176], [5.51, 3.121, 21.554], [1.992, 8.473, 23.755], [5.142, 2.782, 19.598], [8.82, 9.575, 14.958], [0.234, 4.119, 21.172], [8.999, 7.567, 21.948], [8.99, 10.137, 22.629], [5.601, 8.103, 19.887], [2.052, 1.058, 16.417], [5.906, 2.882, 16.27], [3.416, 9.848, 16.499], [0.829, 6.738, 16.271], [0.4, 9.136, 13.862], [8.112, 2.546, 15.407], [7.639, 7.896, 13.796], [5.882, 0.961, 15.112], [7.376, 2.666, 17.982], [6.613, 7.938, 15.662], [9.741, 10.504, 12.65], [0.478, 5.555, 14.522], [5.483, 7.673, 17.964], [7.802, 0.897, 14.088], [6.987, 4.992, 16.444], [5.641, 9.722, 16.549], [9.326, 4.77, 18.078], [2.624, 3.109, 13.834], [7.114, 4.856, 18.697], [0.814, 5.799, 11.359]]}, "run_times": ["melt and quench of 2 cells with the learned potential PET-MAD, 64 runs (164 atoms): 2,354 to 4,982 s each on 4 vCPUs (AMD EPYC, Intel Xeon).", "r²SCAN relaxation in VASP, 128 runs (164 atoms): 1,077 to 14,718 s each on 16 vCPUs (AMD EPYC, Intel Xeon).", "HSE06 single point in VASP, 4 runs (164 atoms): 1,086 to 1,858 s each on 16 vCPUs (AMD EPYC)."]}